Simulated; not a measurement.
{"formula": "La2Ni2Te", "space_group": "P-6m2", "property": "orbital make-up of the electronic states", "method": {"name": "r²SCAN+rVV10, with Löwdin's projections of the states", "program": "our DFT code", "known_error": "In our tests on 61 crystals, our DFT code and VASP agreed within 0.05 eV on a centre and 1 point on a share nine times in ten, but another choice of orbitals often changes a share by 10 to 60% of itself, and typically moves a centre by 0.1 eV, or by 0.3 for an early metal's d and 0.7 for a metal's p."}, "notes": ["Our DFT code projects the states on free atoms' orbitals, made orthogonal by Löwdin's method, and our own script averages over energy, so counts and shares are approximate.", "A shell's centre is the mean energy of the middle 80% of its filled states, over all its element's atoms, and its marks are the means around their 10% and 90% points. Its count includes its share of the bonds, so a formally empty shell has one too.", "Energies are from the Fermi level, and states are counted down to −12 eV, or −17 for La 5d, Te 5s and Te 5p. A shell may have gaps between its marks, so its centre is a mean and needn't be a level. Weight in a distant band can pull a mark far out, and the centre too.", "Densities of states are of both spins, and are converged to about 5%, except beside narrow peaks and in dips. Those at the Fermi level are averaged over about 0.1 eV, so beside a steep edge they take in its tail.", "The rest of the states lies in shells that aren't named, such as most elements' outer s, or in no orbital, as between the atoms. Most metals' empty p shells aren't projected on, so their neighbours' counts and shares take in part of that weight.", "The d shell of La is wide enough to take in part of the neighbours' states, so its weight in the filled states and at the Fermi level can be too high.", "The f shell of La is empty in the free atom, so its count is mixed in from other states, and its weight in the filled states and at the Fermi level depends much on the projection.", "These states are calculated without spin–orbit coupling, which would split Te 5p."], "values": {"filled_shells": {"La 5d": {"electrons_per_atom": 2.1, "centre_eV": -2.56, "lower_mark_eV": -5.3, "upper_mark_eV": -0.5}, "La 4f": {"electrons_per_atom": 0.2, "centre_eV": -1.96, "lower_mark_eV": -3.4, "upper_mark_eV": -0.6}, "Ni 3d": {"electrons_per_atom": 8.9, "centre_eV": -1.87, "lower_mark_eV": -2.8, "upper_mark_eV": -0.8}, "Te 5s": {"electrons_per_atom": 1.6, "centre_eV": -11.33, "lower_mark_eV": -11.6, "upper_mark_eV": -10.6}, "Te 5p": {"electrons_per_atom": 4.4, "centre_eV": -2.99, "lower_mark_eV": -4.1, "upper_mark_eV": -1.6}}, "states_at_the_fermi_level_per_eV_per_atom": 0.96, "mean_states_per_eV_per_atom_in_ranges_from_the_fermi_level": {"−1.5 to 0 eV": 1.05, "−0.3 to 0 eV": 1.15, "0 to 0.3 eV": 0.88, "0 to 1.5 eV": 0.98}, "shares_at_the_fermi_level_percent": {"La 5d": 43, "Ni 3d": 39, "Te 5p": 2, "La 4f": 2, "the rest": 13}, "states_at_the_fermi_level_per_eV_per_atom_of_its_element": {"La 5d": 1.04, "La 4f": 0.052, "Ni 3d": 0.94, "Te 5s": 0.011, "Te 5p": 0.11}}, "structure": {"cell": {"a": 4.153, "c": 8.343}, "sites": [["La", "2g", 0, 0, 0.2272], ["Ni", "1c", "1/3", "2/3", 0], ["Ni", "1e", "2/3", "1/3", 0], ["Te", "1d", "1/3", "2/3", 0.5]], "relaxed_in": "r²SCAN+rVV10", "starting_structure": "a calculated one, made by putting other elements into a structure from the Materials Project or the Crystallography Open Database and relaxing it with the learned potential PET-OMat"}, "ground_state": {"method": "r²SCAN+rVV10", "program": "our DFT code", "energy_above_hull_meV_per_atom": 55, "magnetic_order": "none"}, "notes_on_the_results": {"notes": ["Within 1.5 eV of the Fermi level the density of states, per eV and atom and averaged over about 0.1 eV, is highest (2.21) at −1.00 eV. It stays above half of that from −2.83 to −0.88 eV, which reaches beyond those 1.5 eV. Within 1.5 eV of the Fermi level it is lowest (0.079) at −0.60 eV."]}, "run_times": {"this_property": ["Our DFT code, r²SCAN+rVV10 single point with density of states (5 atoms, 500 k-points, 2,592-point k-mesh for the density of states): 49 s on 4 vCPUs (AMD EPYC)."]}}